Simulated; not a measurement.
{"formula": "NaLa2RuO6", "space_group": "P2_1/c", "property": "phonon spectrum", "method": {"name": "harmonic phonons by finite displacements in r²SCAN", "program": "The DFT code for the forces and phonopy 4.13 for the interpolation, with our own scripts for the force constants and sums", "known_error": "In our tests of r²SCAN on magnetic insulators, mostly with a U, the highest optical frequency at Γ, without any longitudinal shift, was typically 1% from the measured one and at worst 35% (17 crystals), and the entropy, which lacks the spins' part, up to 22% too low (4)."}, "notes": ["The force constants are from frozen waves at 8 distinct wavevectors, on a superlattice that is at least 11 Å across.", "The LO–TO splitting is from Born charges and ε∞ found by perturbation theory with PBEsol+U, on the crystal as relaxed in PBEsol+U, with a U of 3.5 eV on Ru, so the longitudinal modes and the highest frequency are less sure than the rest.", "The sums over the modes are given whether or not the crystal survives to each temperature, and leave out anharmonicity, thermal expansion and the spins' part.", "An instability between the calculated wavevectors could be missed, as could a weak one to a uniform strain.", "The Debye temperature is that of a Debye spectrum with the same mean frequency, and can lie far from the usual one, which rests on the sound waves.", "The dispersion's lines are in the reciprocal axes of the conventional cell, and run from Γ up to the wave that doubles the primitive cell. A point with * is interpolated, which is least sure for the lowest branches, and can make a real mode imaginary. At ζ = 0 the longitudinal modes have their shift for that direction.", "Wavevectors q are in the reciprocal axes of the conventional cell.", "The remaining notes are on the crystal's structure and ground state.", "r²SCAN can choose the wrong magnetic order, or give one to a crystal that really has none."], "caution": "The crystal's structure or ground state is in some doubt; see the notes after the results.", "structure": {"cell": {"a": 5.604, "b": 5.929, "c": 9.745, "beta": 124.61}, "sites": [["Na", "2a", 0, 0, 0], ["La", "4e", 0.2317, 0.0641, 0.7476], ["Ru", "2d", 0.5, 0, 0.5], ["O", "4e", 0.1657, 0.1759, 0.4518], ["O", "4e", 0.2692, 0.7221, 0.4393], ["O", "4e", 0.3748, 0.041, 0.2693]], "relaxed_in": "r²SCAN", "starting_structure": "a measured one from the Crystallography Open Database"}, "values": {"has_imaginary_modes": false, "highest_frequency_cm-1": 678, "optical_frequencies_at_gamma_cm-1": [74, 94, 95, 97, 109, 121, 122, 131, 137, 150, 150, 153, 156, 164, 170, 189, 199, 228, 233, 237, 246, 249, 255, 264, 271, 277, 282, 289, 292, 308, 320, 320, 340, 356, 362, 366, 374, 376, 391, 396, 409, 410, 433, 458, 464, 509, 512, 514, 537, 539, 543, 551, 555, 582, 606, 670, 675], "frequencies_at_zone_boundary_cm-1": {"q = (0, 0, 1/2)": [57, 57, 63, 63, 88, 88, 103, 103, 117, 117, 131, 131, 150, 150, 160, 160, 188, 188, 201, 201, 222, 222, 233, 233, 257, 257, 261, 261, 287, 287, 301, 301, 316, 316, 326, 326, 360, 360, 372, 372, 398, 398, 407, 407, 432, 432, 460, 460, 512, 512, 530, 530, 549, 549, 551, 551, 642, 642, 674, 674], "q = (1/2, 1/2, 1/2)": [64, 64, 77, 77, 92, 92, 92, 92, 106, 106, 128, 128, 144, 144, 160, 160, 175, 175, 176, 176, 224, 224, 236, 236, 248, 248, 271, 271, 275, 275, 302, 302, 326, 326, 334, 334, 358, 358, 382, 382, 383, 383, 397, 397, 440, 440, 456, 456, 528, 528, 548, 548, 551, 551, 579, 579, 610, 610, 674, 674], "q = (1/2, 1/2, 0)": [67, 67, 76, 76, 84, 84, 93, 93, 110, 110, 115, 115, 161, 161, 170, 170, 171, 171, 177, 177, 218, 218, 242, 242, 246, 246, 258, 258, 282, 282, 313, 313, 319, 319, 328, 328, 360, 360, 380, 380, 383, 383, 398, 398, 442, 442, 451, 451, 521, 521, 536, 536, 571, 571, 590, 590, 596, 596, 676, 676], "q = (0, 1/2, 0)": [70, 70, 77, 77, 97, 97, 103, 103, 107, 107, 118, 118, 145, 145, 168, 168, 179, 179, 187, 187, 224, 224, 237, 237, 254, 254, 271, 271, 278, 278, 290, 290, 322, 322, 339, 339, 364, 364, 370, 370, 386, 386, 398, 398, 447, 447, 454, 454, 514, 514, 530, 530, 556, 556, 571, 571, 629, 629, 674, 674], "q = (0, 1/2, 1/2)": [71, 71, 77, 77, 80, 80, 99, 99, 108, 108, 126, 126, 159, 159, 175, 175, 178, 178, 183, 183, 220, 220, 234, 234, 255, 255, 271, 271, 273, 273, 298, 298, 312, 312, 339, 339, 365, 365, 377, 377, 381, 381, 398, 398, 446, 446, 463, 463, 501, 501, 530, 530, 548, 548, 558, 558, 643, 643, 675, 675], "q = (1/2, 0, 0)": [74, 76, 82, 85, 88, 89, 89, 98, 101, 101, 109, 127, 159, 161, 166, 173, 175, 177, 185, 188, 209, 231, 233, 240, 247, 248, 270, 273, 278, 286, 295, 296, 305, 306, 320, 326, 364, 367, 370, 378, 388, 399, 399, 402, 433, 446, 474, 475, 499, 512, 528, 530, 535, 549, 560, 566, 633, 646, 676, 678], "q = (1/2, 0, 1/2)": [75, 75, 82, 82, 83, 83, 98, 98, 103, 103, 128, 128, 149, 149, 167, 167, 175, 175, 185, 185, 225, 225, 238, 238, 242, 242, 270, 270, 281, 281, 297, 297, 314, 314, 322, 322, 367, 367, 378, 378, 385, 385, 402, 402, 448, 448, 454, 454, 510, 510, 537, 537, 555, 555, 566, 566, 632, 632, 676, 676]}, "dispersion_cm-1": {"(ζ, 0, 0)": {"ζ = 0": [0, 0, 0, 74, 94, 95, 97, 110, 121, 122, 131, 137, 150, 150, 154, 164, 170, 189, 195, 199, 228, 233, 237, 247, 249, 264, 267, 271, 277, 286, 289, 297, 308, 319, 320, 341, 356, 362, 370, 374, 391, 396, 409, 410, 433, 451, 461, 464, 512, 514, 520, 537, 541, 543, 551, 582, 606, 646, 670, 675], "ζ = 1/4*": [52, 64, 72, 82, 91, 91, 96, 102, 107, 110, 122, 134, 145, 160, 161, 171, 172, 176, 180, 190, 220, 231, 232, 244, 251, 259, 262, 273, 282, 287, 297, 298, 312, 316, 320, 322, 363, 367, 372, 373, 389, 394, 403, 405, 435, 452, 462, 466, 505, 515, 526, 536, 540, 550, 557, 570, 617, 647, 672, 676], "ζ = 1/2": [74, 76, 82, 85, 88, 89, 89, 98, 101, 101, 109, 127, 159, 161, 166, 173, 175, 177, 185, 188, 209, 231, 233, 240, 247, 248, 270, 273, 278, 286, 295, 296, 305, 306, 320, 326, 364, 367, 370, 378, 388, 399, 399, 402, 433, 446, 474, 475, 499, 512, 528, 530, 535, 549, 560, 566, 633, 646, 676, 678]}, "(0, ζ, 0)": {"ζ = 0": [0, 0, 0, 74, 94, 95, 97, 109, 121, 122, 131, 137, 150, 151, 153, 157, 166, 189, 196, 199, 228, 237, 244, 246, 254, 255, 264, 275, 277, 282, 291, 292, 309, 320, 329, 340, 356, 366, 374, 375, 376, 391, 409, 410, 426, 447, 458, 464, 509, 512, 537, 539, 543, 547, 555, 582, 602, 645, 670, 675], "ζ = 1/4*": [43, 44, 62, 75, 92, 96, 100, 109, 114, 120, 122, 133, 142, 153, 158, 166, 169, 182, 190, 191, 227, 227, 242, 243, 254, 256, 265, 274, 276, 285, 288, 291, 318, 328, 330, 334, 359, 368, 372, 372, 379, 391, 403, 404, 433, 449, 456, 460, 512, 514, 529, 534, 547, 550, 562, 594, 601, 641, 671, 675], "ζ = 1/2": [70, 70, 77, 77, 97, 97, 103, 103, 107, 107, 118, 118, 145, 145, 168, 168, 179, 179, 187, 187, 224, 224, 237, 237, 254, 254, 271, 271, 278, 278, 290, 290, 322, 322, 339, 339, 364, 364, 370, 370, 386, 386, 398, 398, 447, 447, 454, 454, 514, 514, 530, 530, 556, 556, 571, 571, 629, 629, 674, 674]}, "(0, 0, ζ)": {"ζ = 0": [0, 0, 0, 74, 94, 95, 97, 110, 121, 122, 131, 147, 150, 150, 156, 164, 170, 189, 190, 199, 228, 233, 237, 247, 249, 256, 264, 271, 277, 289, 292, 299, 308, 319, 321, 344, 356, 362, 374, 376, 391, 396, 409, 410, 423, 433, 461, 464, 512, 514, 515, 537, 543, 548, 551, 582, 606, 646, 670, 675], "ζ = 1/4*": [30, 33, 56, 74, 85, 91, 96, 110, 117, 122, 125, 142, 147, 153, 157, 166, 181, 190, 191, 200, 226, 227, 232, 243, 254, 256, 261, 268, 277, 291, 293, 303, 311, 320, 321, 336, 357, 362, 373, 374, 395, 398, 407, 409, 428, 433, 460, 463, 511, 513, 520, 539, 541, 548, 551, 567, 624, 647, 671, 675], "ζ = 1/2": [57, 57, 63, 63, 88, 88, 103, 103, 117, 117, 131, 131, 150, 150, 160, 160, 188, 188, 201, 201, 222, 222, 233, 233, 257, 257, 261, 261, 287, 287, 301, 301, 316, 316, 326, 326, 360, 360, 372, 372, 398, 398, 407, 407, 432, 432, 460, 460, 512, 512, 530, 530, 549, 549, 551, 551, 642, 642, 674, 674]}}, "density_of_states": {"bin_width_cm-1": 40, "percent_of_modes": [0, 6, 12, 6, 10, 6, 9, 8, 5, 11, 3, 6, 3, 8, 3, 2, 4]}, "mean_frequency_cm-1": 311, "mean_frequency_by_element_cm-1": {"Na": 258, "La": 123, "Ru": 262, "O": 391}, "debye_temperature_of_the_mean_frequency_K": 597, "widest_gap_cm-1": 24, "branch_groups": [{"branches": 20, "range_cm-1": [0, 201], "kinetic_energy_percent": {"La": 54, "O": 25, "Ru": 17}}, {"branches": 16, "range_cm-1": [209, 344], "kinetic_energy_percent": {"O": 57, "Na": 32}}, {"branches": 8, "range_cm-1": [356, 410], "kinetic_energy_percent": {"O": 88}}, {"branches": 4, "range_cm-1": [422, 475], "kinetic_energy_percent": {"O": 95}}, {"branches": 10, "range_cm-1": [499, 654], "kinetic_energy_percent": {"O": 90}}, {"branches": 2, "range_cm-1": [670, 678], "kinetic_energy_percent": {"O": 99}}], "zero_point_energy_meV_per_atom": 57.9, "vibrational_free_energy_meV_per_atom": {"50 K": 58, "100 K": 56, "200 K": 45, "298 K": 26, "600 K": -70, "1000 K": -254}, "vibrational_entropy_J_per_K_mol_atoms": {"50 K": 1.7, "100 K": 6.0, "200 K": 14.9, "298 K": 22.2, "600 K": 37.7, "1000 K": 50.0}, "isochoric_heat_capacity_J_per_K_mol_atoms": {"50 K": 3.7, "100 K": 9.1, "200 K": 16.6, "298 K": 20.2, "600 K": 23.5, "1000 K": 24.4}, "isochoric_specific_heat_at_298_K_J_per_g_K": 0.405, "mean_on_site_force_constant_N_per_m": {"Na": 95, "La": 167, "Ru": 562, "O": 167}, "rms_displacement_along_one_axis_at_298_K_Å": {"Na": 0.087, "La": 0.079, "Ru": 0.061, "O": 0.09}, "rms_displacement_along_one_axis_at_0_K_Å": {"Na": 0.056, "La": 0.035, "Ru": 0.031, "O": 0.059}, "rms_displacement_by_axis_at_298_K_Å": {"Na": {"a": 0.089, "b": 0.088, "c": 0.083}, "La": {"a": 0.082, "b": 0.076, "c": 0.08}, "Ru": {"a": 0.062, "b": 0.062, "c": 0.061}, "O": {"a": 0.09, "b": 0.089, "c": 0.091}}}, "ground_state": {"method": "r²SCAN", "program": "dft", "energy_above_hull_meV_per_atom": 0, "magnetic_order": "antiferromagnetic"}, "notes_on_the_results": {"notes": ["The optical frequencies at Γ are without the shift of the longitudinal modes, which takes none above the highest.", "The zone's boundary is listed only where a wave doubles the cell. The softest mode there has 62% of its kinetic energy on La, 18% on Ru and 17% on O, and moves the atoms mostly along a.", "The forces are those of its calculated antiferromagnetic order at 0 K.", "The remaining notes are on the crystal's structure and ground state.", "Without a U, the gap in r²SCAN of a compound with moments on an open d shell can be several times too narrow.", "The ground state leaves out spin–orbit coupling, which is strong on Ru, and can change or remove the moments, and with them the order and any gap."]}, "run_times": {"this_property": ["r²SCAN single point, 146 runs (spin-polarised): from 20 s (20 atoms, 96 k-points) to 93 s (40 atoms, 48 k-points) on 16 vCPUs, summing to 2.1 h.", "PBEsol+U single point (20 atoms, 36 k-points, spin-polarised): 25 s on 4 vCPUs (AMD EPYC).", "PBEsol+U single point (20 atoms, 150 k-points, spin-polarised): 17 s on 16 vCPUs (AMD EPYC).", "PBEsol+U relaxation (20 atoms, 36 k-points, spin-polarised, 6 steps): 13 s on 16 vCPUs (AMD EPYC).", "PBEsol+U single point with band energies, 2 runs (20 atoms, 150 k-points, spin-polarised): 24 s (bands at 29 k-points) and 42 s (bands at 147 k-points) on 16 vCPUs (AMD EPYC).", "PBEsol+U DFPT permittivity and Born charges with their ground state (20 atoms, 60 k-points, further k-points of its own for the field's response, spin-polarised): 89 s on 16 vCPUs (AMD EPYC).", "phonopy, phonon spectrum and thermal properties from given force constants (20 atoms): 6 s on 4 vCPUs (AMD EPYC).", "phonopy, phonon density of states from given force constants (20 atoms): 3 s on 4 vCPUs (AMD EPYC).", "phonopy, phonon dispersion from given force constants (20 atoms): 1 s on 4 vCPUs (AMD EPYC).", "Together these used 34 vCPU-hours."]}}